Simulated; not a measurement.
{"step": "Al(MeCp)I2* → AlI2* + (MeCp)*", "abbreviations": {"MeCp": "methylcyclopentadienyl, C6H7"}, "face": "D0₂₃-ZrAl₃(110)", "about": "Part of a network of reactions for the thermal atomic layer deposition of ZrAl3 on itself. The slab was cut from the crystal at rev-vdW-DF2's lattice (a = 4.007, c = 17.296 Å), and is 8.6 Å thick, with its lowest 57% of atoms held and Al outermost. In rev-vdW-DF2 it had the lowest surface energy of 26 endings of 5 low-index faces that aren't polar, each in its smallest cell, at chemical potentials midway between those of the film's equilibria with its two neighbouring solids. In rev-vdW-DF2's tests of this slab with Cl, CO and an adatom, a finer k-mesh than the energies' moved an energy of adsorption by up to 0.03 eV (1.9%), a wider cell (where the site was the same) by 0.01 eV (0.7%), and more held layers by 0.05 eV (3.6%), where the percentages are of those energies' mean size. The film is taken to be this form of the crystal, though it may grow in another, or be amorphous.", "method": "Plane-wave PAW DFT in our DFT code. rev-vdW-DF2 made the structures and vibrations, from starts that learned potentials proposed, and r²SCAN+rVV10, optB88-vdW and RPBE are single points on those structures. optB88-vdW is close kin to rev-vdW-DF2, so their agreement shows little, and RPBE has no dispersion, so it binds large fragments too weakly. A star marks what is adsorbed. Each fragment is alone in its cell on a clean face, where a film that grows is crowded and rough. Energies are electronic, with no zero-point energy unless they say so. The slab is Al66Zr18, with its lowest 48 atoms held, in a cell of 1.47 nm² by 25 Å, with a dipole correction. Its k-mesh is 2×2 shifted for structures and 3×3 shifted for energies, which are extrapolated from a Gaussian smearing of 0.2 eV. Each energy had a search for lower electronic states. rev-vdW-DF2's also tested for a magnet, and the other methods have spin only where it found one. Wavenumbers are with the slab held still, so by the reduced mass the stretch of a bond to one of its atoms is too low, by up to about half where that atom is much the lighter. Reactants and products are each at their lowest found, and apart, from runs that aren't among those timed here. Free molecules and solids were relaxed in rev-vdW-DF2 too, in cells and meshes of their own, and each method has one cutoff for them and the slab. Atoms count as bonded within 1.22 times the sum of their covalent radii plus 0.1 Å, and hollows of different stacking aren't told apart.", "search": "The learned potential PET-MAD began 32 scans, and refined the lowest, which it also tried at 24 other places. Another learned potential climbed from 32 copies of the lowest tops. DFT tried 2 of the lowest paths, and a lower one may exist. Moves between sites and conformers are taken to be faster than the step. One calculator jumped between all these structures, which is the likely cause of any warning on its trajectory's energy.", "known_errors": ["Against 15 barriers of small molecules on Ru, Rh, Ir and NiAl, derived from measurements (three are those of functionals that match molecular beams, one of them RPBE), the mean absolute error was 0.41 eV (46% of the mean size) in rev-vdW-DF2, 0.50 (55%) in r²SCAN+rVV10, 0.35 (39%) in optB88-vdW and 0.16 (18%) in RPBE. On average rev-vdW-DF2 put the 7 from the gas 0.56 eV (77%) too low, the 5 splittings on the surface 0.29 eV (31%) too low and the 3 recombinations 0.28 eV (22%) too high. In rev-vdW-DF2, 29 differences between them of over 0.2 eV (0.87 on average) were 58% off, and 86% had the right sign. So rev-vdW-DF2 missed our pass mark (0.2 eV and 25%, with differences under 50% off and 85% right in sign). RPBE met it. Trends between faces are barely tested. No measured case had a halogen, a precursor or a large ligand, or was on Mo or a silicide.", "In all 26 whole reactions that were checked against tabulated enthalpies (of metal halides, carbonyls and RuO₄), all four methods put the way from the gaseous precursor to the film too far uphill, by a mean 1.6 to 1.9 eV a molecule (47% to 57% of the mean size). Their spread doesn't show this error, and how it's shared among the steps is unknown.", "A random 162 steps were searched again on PET-MAD alone, about three times as hard and from another seed. In rev-vdW-DF2 its top was over 0.1 eV lower (about 14% of a typical barrier) in 24, and that much higher in 11. Only 10 of the lower ones were converged saddles that lead to the products, and those were at most 0.5 eV lower.", "As a test of the program alone, VASP made r²SCAN+rVV10 single points on the same structures for 1099 steps of smaller fragments without spin. Its barriers differed from our DFT code's by a mean 0.004 eV (0.6% of their mean size), and by at most 0.03."], "outcome": "The top is a saddle that was converged on DFT's forces, with a negative curvature along its mode. DFT relaxations from its two sides gave the structures before and after it. Those could stop at 0.05 eV/Å, so either may be a shelf and no true minimum.", "top_above_the_reactants_eV": {"rev-vdW-DF2": 0.17, "r²SCAN+rVV10": 0.2, "optB88-vdW": 0.19, "RPBE": 0.2, "range": "0.03 eV, 16% of their mean size (0.03 eV without RPBE)"}, "top_above_the_free_molecule_eV": {"rev-vdW-DF2": -2.33, "r²SCAN+rVV10": -2.25, "optB88-vdW": -2.32, "RPBE": -0.8, "range": "1.53 eV, 79% of their mean size (0.08 eV without RPBE)", "signs": "agree"}, "reaction_energy_eV": {"rev-vdW-DF2": -0.1, "r²SCAN+rVV10": -0.12, "optB88-vdW": -0.1, "RPBE": -0.37, "range": "0.27 eV, 157% of their mean size (0.02 eV without RPBE)", "signs": "agree"}, "rates": {"about": "By transition-state theory, at kT/h over the highest in free energy of the top and the two sides, with no tunnelling, diffusion or count of equivalent paths. Where two fragments meet, a constant is per site, and is to be multiplied by both coverages. The adsorbate's atoms vibrate harmonically on a rigid slab, with imaginary modes and those under 50 cm⁻¹ raised to that, which understates the entropy of what is loosely bound.", "°C": [200, 300, 400], "forward": {"rev-vdW-DF2_zero_point_change_to_the_top_eV": -0.03, "rev-vdW-DF2_prefactor_over_the_top_at_300_°C_per_s": "4.1e+12", "log10_rate_constant_per_s": {"rev-vdW-DF2": [11.1, 11.4, 11.6], "r²SCAN+rVV10": [10.8, 11.2, 11.4], "optB88-vdW": [10.9, 11.2, 11.5], "RPBE": [10.8, 11.1, 11.3], "range": [0.3, 0.3, 0.3], "range_without_RPBE": [0.3, 0.2, 0.2]}}, "backward": {"rev-vdW-DF2_zero_point_change_to_the_top_eV": -0.01, "rev-vdW-DF2_prefactor_over_the_top_at_300_°C_per_s": "6.2e+11", "log10_rate_constant_per_s": {"rev-vdW-DF2": [9.0, 9.5, 9.8], "r²SCAN+rVV10": [8.5, 9.1, 9.5], "optB88-vdW": [8.8, 9.4, 9.7], "RPBE": [5.8, 6.8, 7.6], "range": [3.2, 2.7, 2.2], "range_without_RPBE": [0.5, 0.4, 0.3]}}, "from_the_gas": {"about": "Of an ideal gas that is trapped at every collision, and then either leaves or takes this step, on 15 sites a nm².", "collisions_per_site_and_s_at_10_Pa": [4300.0, 3900.0, 3600.0], "log10_chance_per_collision": {"rev-vdW-DF2": [0.0, 0.0, 0.0], "r²SCAN+rVV10": [0.0, 0.0, 0.0], "optB88-vdW": [0.0, 0.0, 0.0], "RPBE": [0.0, 0.0, -0.1], "range": [0.0, 0.0, 0.1], "range_without_RPBE": [0.0, 0.0, 0.0]}}}, "in_rev-vdW-DF2": {"apart": {"Al(MeCp)I2*": "Al to 4 Al and 1 Zr; I to 1 Al (×2)", "AlI2*": "Al to 4 Al and 1 Zr; I to 1 Al (×2)", "(MeCp)*": "C to 1 Al (×2)"}, "along_the_path": {"before": {"eV_against_the_top_on_the_structures_mesh": 0.0, "parting_Al1–C9_Å": 2.27, "bonded": "Al to 3 Al and 1 Zr; C to 1 Al (×2); I to 1 Al (×2)"}, "top": {"eV_against_the_top_on_the_structures_mesh": 0.0, "parting_Al1–C9_Å": 2.49, "bonded": "Al to 4 Al and 1 Zr; C to 1 Al (×2); I to 1 Al (×2)"}, "after": {"eV_against_the_top_on_the_structures_mesh": -0.08, "parting_Al1–C9_Å": 3.37, "bonded": "Al to 2 Al and 1 Zr; C to 1 Al (×2); I to 1 Al (×2)"}}, "at_the_top": {"bonds_to_the_slab_Å": {"Al1–Zr(s)": [2.73], "Al1–Al(s)": [2.92, 2.94, 3.01, 3.07], "C7–Al(s)": [2.32], "C13–Al(s)": [2.41], "I15–Al(s)": [2.88], "I16–Al(s)": [3.09]}, "own_bonds_Å": {"C2–C6": 1.49, "C6–C7": 1.43, "Al1–C9": 2.49, "C7–C9": 1.46, "C9–C11": 1.4, "C6–C13": 1.43, "C11–C13": 1.43, "Al1–I15": 2.8, "Al1–I16": 2.69}, "bader_charge_e": -1.39, "bader_charges_e": {"Al1": 0.82, "C2": 0.02, "C6": -0.08, "C7": -0.36, "C9": -0.28, "C11": -0.04, "C13": -0.29, "I15": -0.7, "I16": -0.69}, "work_function_eV": {"clean": 4.21, "with_it": 4.12}, "d_band_centre_of_the_bonded_atoms_when_clean_eV": 1.24, "largest_move_of_a_slab_atom_Å": 0.2, "wavenumbers_cm-1": "30i 17 34 41 55 59 77 84 114 124 134 155 172 204 238 272 293 330 563 575 623 721 740 780 814 860 912 950 985 987 1025 1041 1192 1199 1323 1339 1351 1387 1417 1428 1451 2915 2959 3006 3035 3093 3095 3132", "structure_Å": "Al1 0.00 0.00 1.26; C2 -5.62 0.62 2.57; H3 -5.68 1.56 1.99; H4 -5.75 0.89 3.63; H5 -6.46 -0.02 2.27; C6 -4.30 -0.05 2.39; C7 -3.04 0.61 2.40; H8 -2.92 1.66 2.67; C9 -2.03 -0.41 2.64; H10 -1.10 -0.21 3.19; C11 -2.65 -1.66 2.62; H12 -2.16 -2.63 2.74; C13 -4.05 -1.46 2.43; H14 -4.82 -2.22 2.58; I15 0.35 2.34 2.75; I16 1.35 -1.85 2.67; Zr(s) -0.04 0.20 -1.46; Al(s) -0.53 2.70 0.04; Al(s) -2.58 0.77 0.13; Al(s) 2.60 -0.33 -0.33; Al(s) 0.57 -2.45 -0.26; Al(s) -4.52 -1.42 0.07"}}, "notes": ["No barrier was sought between the gas and its adsorbed state."], "run_times": ["a search for a fragment's poses with the learned potential PET-MAD (100 atoms): 1,442 s on 16 vCPUs (Intel Xeon).", "a search for a step's saddles with the learned potential PET-MAD (100 atoms): 2,456 s on 16 vCPUs (Intel Xeon).", "rev-vdW-DF2 search for a saddle and its ends in our DFT code, with the learned potential PET-MAD choosing the steps, 2 runs (100 atoms): 727 to 3,323 s each on 16 vCPUs (Intel Xeon).", "rev-vdW-DF2 relaxation of a slab in our DFT code (84 atoms): 34 s on 16 vCPUs (Intel Xeon).", "rev-vdW-DF2 single point on a slab in our DFT code, with a search for lower electronic states, 3 runs (84 to 100 atoms): 63 to 503 s each on 16 vCPUs (AMD EPYC, Intel Xeon).", "r²SCAN+rVV10 single point on a slab in our DFT code, with a search for lower electronic states, 2 runs (84 to 100 atoms): 99 to 138 s each on 16 vCPUs (AMD EPYC).", "optB88-vdW single point on a slab in our DFT code, with a search for lower electronic states, 2 runs (84 to 100 atoms): 56 to 89 s each on 16 vCPUs (AMD EPYC, Intel Xeon).", "RPBE single point on a slab in our DFT code, with a search for lower electronic states, 2 runs (84 to 100 atoms): 31 to 49 s each on 16 vCPUs (AMD EPYC).", "searches for saddles and their ends with a learned potential, and not DFT (100 atoms): 11 s on one shared H100.", "rev-vdW-DF2 force constants of an adsorbate by finite differences in our DFT code, 3 runs (100 atoms): 413 to 692 s each on 16 vCPUs (AMD EPYC, Intel Xeon)."]}